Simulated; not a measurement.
{"material": "Al(001) on YF₃(111) (β-YF₃ structure)", "family": "metal films on oxides and halides", "design": {"metal": "Al(001)", "substrate": "YF3(111)"}, "interface": "Al(001) on YF₃(111) (β-YF₃ structure)", "metal_structure": "fcc", "model": "A clean film on a clean face, at 0 K. It is strained to a common cell with at least six of its atoms to a layer, and never to a smaller one or a multiple of that, even where the two lattices match, so it usually meets the face at many different sites. The work of adhesion is the work to part them, or twice the metal's surface energy if that is less. The contact angle follows from it by the Young–Dupré equation.", "method": "r²SCAN+rVV10 with PAW at 450 eV, in the DFT code. The learned potential PET-MAD searched for the face's reconstruction and the film's placing, and DFT relaxed the lowest that it found, with the ceramic's lower half held and the film's outer layers rigid. There is no dipole correction. Each material's crystal and surface energy, and an insulator's band edges, were calculated once beforehand, and aren't among this design's timed runs.", "check_against_measurements": {"summary": "The work of adhesion was compared with published wetting, mostly read at second hand (Harding 1970, Ogino 1973, Li 1992, Gladkikh 2015, and others). Nearly all is of liquid drops, whose works were divided by 0.78, the median ratio of the liquids' measured tensions to the calculated surface energies. On 46 pairs, changes were 0.73 J/m² off, against 0.84 for predicting none, but changes of substrate alone were no better than predicting none, and Fe, Co and Ni on silica came out about 1 J/m² too low. So the least change is supported only for a change of metal. A single contact angle, fitted to all pairs, does better, at 0.60. Pairs that reacted in the laboratory were left out, though some are allowed here, such as Ti on MgO. The angle was not scored, and the height and the barrier are unchecked. Three pairs that were found later, on Y₂O₃ and BaTiO₃, were missed by 0.4 to 0.6 J/m², and leave those figures nearly as they are. Only 16 of the listed crystals were compared, so the rest are unchecked, as are films of Sb, Bi and compounds.", "properties": {"work of adhesion": {"bar": "missed, with an error in a change of 0.73 J/m² where at most 0.45 was allowed, and 73% of signs right where 80% were needed", "least_change_taken_as_resolved": "0.8 J/m²"}}, "failed": {"a work of adhesion's change between two substrates": "an error in a change of 0.68 J/m², against a bar of 0.45 and 0.60 for predicting no change"}}, "work_of_adhesion_J_per_m2": 0.44, "work_to_part_J_per_m2": 0.44, "work_to_part_before_sides_relax_J_per_m2": 0.82, "work_to_part_by_PET_MAD_J_per_m2": 0.36, "given_back_as_sides_relax_J_per_m2": {"film": 0.14, "ceramic": 0.25}, "contact_angle_degrees": 130, "metal_surface_energy_J_per_m2": 1.2, "ceramic_surface_energy_mean_of_both_faces_J_per_m2": 0.97, "first_layer_above_highest_ceramic_atom_angstrom": 1.62, "first_layer_to_nearest_ceramic_atom": {"Al–F": {"least_angstrom": 1.89, "mean_angstrom": 2.75, "film_atoms": 15, "film_atoms_near_the_least": 6, "near_means_within_angstrom": 0.35}, "Al–Y": {"least_angstrom": 3.17, "mean_angstrom": 3.66, "film_atoms": 15, "film_atoms_near_the_least": 4, "near_means_within_angstrom": 0.35}}, "in_the_top_angstrom_of_a_cell_of_the_bare_face": "4 F", "area_angstrom2": 119.0, "film_principal_strains": [0.0495, -0.0496], "angle_as_laid_between_film_shortest_in_plane_bond_and_face_shortest_repeat_degrees": 20.5, "k_mesh": [3, 2, 1], "electron_barrier_with_HSE06_edges_eV": 3.36, "ceramic_HSE06_gap_on_its_mesh_eV": 10.32, "barrier_range_over_the_middle_atoms_eV": 0.77, "barrier_definition": "The bulk's HSE06 conduction edge, lined up on the electrostatic potential at the slab's middle atoms, less the slab's r²SCAN+rVV10 Fermi level. The range is the span of those atoms' line-ups. That span is between single sites of a thin, relaxed slab, and isn't the mean's error. In 173 test designs the innermost atoms alone moved the mean by at most about 0.25 eV.", "bulk_HSE06_and_r2SCAN_edges_seconds_on_16_CPUs": 31, "crystals": ["YF₃ is indexed in Pnma, with a = 6.364 Å, b = 6.838 Å, c = 4.347 Å, as DFT relaxed it. It started from the Crystallography Open Database's entry 4124705, which PET-MAD relaxed first."], "structure_relaxed_by_PET_MAD": {"cell_angstrom": [[2.452, 7.723, 0.0], [-12.963, 7.723, 0.0], [0.0, 0.0, 28.542]], "elements": ["F", "F", "F", "F", "F", "F", "F", "F", "Y", "Y", "F", "F", "F", "F", "Y", "Y", "Y", "Y", "F", "F", "F", "F", "Y", "Y", "F", "F", "F", "F", "F", "F", "F", "F", "F", "F", "F", "F", "F", "F", "F", "F", "Y", "Y", "F", "F", "F", "F", "Y", "Y", "Y", "Y", "F", "F", "F", "F", "Y", "Y", "F", "F", "F", "F", "F", "F", "F", "F", "F", "F", "F", "F", "F", "F", "F", "F", "Y", "Y", "F", "F", "F", "F", "Y", "Y", "Y", "Y", "F", "F", "F", "F", "Y", "Y", "F", "F", "F", "F", "F", "F", "F", "F", "Al", "Al", "Al", "Al", "Al", "Al", "Al", "Al", "Al", "Al", "Al", "Al", "Al", "Al", "Al", "Al", "Al", "Al", "Al", "Al", "Al", "Al", "Al", "Al", "Al", "Al", "Al", "Al", "Al", "Al", "Al", "Al", "Al", "Al", "Al", "Al", "Al", "Al", "Al", "Al", "Al", "Al", "Al", "Al", "Al", "Al", "Al", "Al", "Al", "Al", "Al", "Al", "Al", "Al", "Al", "Al", "Al", "Al", "Al", "Al"], "positions_angstrom": [[-0.987, 6.795, 5.5], [-8.694, 6.795, 5.5], [-4.202, 9.052, 5.818], [-11.909, 9.052, 5.818], [-0.97, 3.662, 6.091], [-6.226, 11.386, 6.091], [-3.184, 5.338, 6.112], [-8.44, 13.062, 6.112], [-2.946, 7.451, 6.529], [-10.653, 7.451, 6.529], [-5.092, 3.462, 6.693], [-10.348, 11.185, 6.693], [-1.115, 8.984, 6.56], [-8.822, 8.984, 6.56], [0.453, 7.324, 7.004], [-7.254, 7.324, 7.004], [-2.931, 3.373, 7.166], [-8.186, 11.096, 7.166], [-1.232, 1.601, 7.388], [-6.487, 9.324, 7.388], [-5.026, 6.955, 7.369], [-10.282, 14.678, 7.369], [0.62, 2.959, 7.475], [-4.636, 10.682, 7.475], [0.86, 5.274, 7.773], [-6.847, 5.274, 7.773], [-1.487, 6.739, 8.098], [-9.194, 6.739, 8.098], [-3.244, 8.944, 8.188], [-10.951, 8.944, 8.188], [-1.248, 3.982, 8.595], [-6.503, 11.705, 8.595], [-3.598, 4.926, 8.676], [-8.853, 12.649, 8.676], [0.817, 7.484, 9.17], [-6.89, 7.484, 9.17], [-3.288, 2.166, 9.217], [-8.543, 9.89, 9.217], [-5.745, 3.548, 9.325], [-11.0, 11.272, 9.325], [-5.464, 5.787, 9.659], [-10.72, 13.51, 9.659], [0.08, 1.859, 9.786], [-5.176, 9.582, 9.786], [-3.614, 7.111, 9.885], [-11.321, 7.111, 9.885], [-1.919, 5.578, 10.058], [-7.174, 13.301, 10.058], [-3.002, 9.301, 10.372], [-10.687, 9.287, 10.371], [-1.294, 7.752, 10.646], [-8.992, 7.761, 10.629], [0.296, 5.247, 10.736], [-7.418, 5.299, 10.723], [-1.884, 1.384, 10.764], [-7.123, 9.108, 10.786], [-1.611, 3.581, 11.145], [-6.855, 11.309, 11.147], [-3.976, 4.958, 11.264], [-9.303, 12.688, 11.292], [1.949, 7.341, 11.353], [-5.706, 7.386, 11.376], [-1.296, 9.908, 11.906], [-9.004, 9.957, 11.853], [-3.59, 10.957, 11.83], [-11.32, 10.884, 11.969], [-1.584, 5.891, 12.326], [-9.389, 5.883, 12.277], [-3.416, 8.259, 12.518], [-11.107, 8.158, 12.429], [-0.499, 1.869, 12.693], [-5.729, 9.615, 12.714], [-0.237, 4.126, 12.869], [-5.438, 11.884, 12.906], [0.129, 7.905, 13.12], [-7.588, 7.964, 13.072], [1.635, 5.454, 13.192], [-6.017, 5.542, 13.119], [-4.365, 3.904, 13.274], [-9.549, 11.613, 13.265], [2.313, 7.538, 13.516], [-5.402, 7.602, 13.598], [-3.695, 6.03, 13.859], [-8.979, 13.729, 13.94], [-2.215, 3.703, 13.768], [-7.462, 11.415, 13.762], [-1.868, 7.465, 13.892], [-9.542, 7.385, 13.913], [-1.642, 9.658, 14.604], [-9.388, 9.645, 14.515], [-3.867, 11.1, 14.33], [-11.704, 11.113, 14.557], [-0.607, 5.694, 14.656], [-8.255, 5.714, 14.474], [-3.741, 8.098, 15.198], [-11.557, 8.35, 14.909], [-7.809, 12.126, 17.012], [-6.846, 14.789, 17.133], [-9.381, 16.03, 16.793], [-12.12, 16.092, 16.783], [-14.329, 17.658, 16.511], [-18.132, 18.869, 17.033], [-6.736, 17.509, 16.496], [-9.18, 18.852, 16.46], [-11.861, 18.922, 17.056], [-14.486, 20.31, 16.993], [-17.072, 21.466, 16.956], [-10.698, 13.583, 16.975], [-13.57, 13.765, 16.563], [-13.498, 22.971, 16.924], [-17.172, 24.22, 16.701], [-6.879, 10.336, 19.049], [-6.0, 12.913, 19.042], [-8.775, 13.944, 18.98], [-11.522, 14.945, 19.137], [-14.16, 16.003, 18.915], [-17.013, 17.042, 18.846], [-5.07, 15.453, 19.068], [-7.868, 16.506, 19.052], [-10.604, 17.473, 18.956], [-13.534, 18.617, 19.118], [-16.241, 19.615, 19.014], [-7.19, 19.101, 18.929], [-9.894, 20.091, 18.984], [-12.571, 21.127, 18.963], [-15.312, 22.195, 18.963], [-7.777, 12.144, 21.047], [-6.96, 14.718, 21.047], [-9.716, 15.748, 21.047], [-12.472, 16.778, 21.047], [-15.228, 17.807, 21.047], [-17.984, 18.837, 21.047], [-6.142, 17.293, 21.047], [-8.898, 18.322, 21.047], [-11.654, 19.352, 21.047], [-14.41, 20.382, 21.047], [-17.166, 21.412, 21.047], [-10.533, 13.174, 21.047], [-13.289, 14.203, 21.047], [-13.593, 22.956, 21.047], [-16.349, 23.986, 21.047], [-6.807, 10.342, 23.042], [-5.99, 12.916, 23.042], [-8.746, 13.946, 23.042], [-11.502, 14.976, 23.042], [-14.258, 16.005, 23.042], [-17.014, 17.035, 23.042], [-5.173, 15.49, 23.042], [-7.929, 16.52, 23.042], [-10.685, 17.55, 23.042], [-13.441, 18.58, 23.042], [-16.197, 19.61, 23.042], [-7.112, 19.095, 23.042], [-9.868, 20.124, 23.042], [-12.624, 21.154, 23.042], [-15.38, 22.184, 23.042]]}, "structure_relaxed_by_DFT": {"cell_angstrom": [[2.452, 7.723, 0.0], [-12.963, 7.723, 0.0], [0.0, 0.0, 28.542]], "elements": ["F", "F", "F", "F", "F", "F", "F", "F", "Y", "Y", "F", "F", "F", "F", "Y", "Y", "Y", "Y", "F", "F", "F", "F", "Y", "Y", "F", "F", "F", "F", "F", "F", "F", "F", "F", "F", "F", "F", "F", "F", "F", "F", "Y", "Y", "F", "F", "F", "F", "Y", "Y", "Y", "Y", "F", "F", "F", "F", "Y", "Y", "F", "F", "F", "F", "F", "F", "F", "F", "F", "F", "F", "F", "F", "F", "F", "F", "Y", "Y", "F", "F", "F", "F", "Y", "Y", "Y", "Y", "F", "F", "F", "F", "Y", "Y", "F", "F", "F", "F", "F", "F", "F", "F", "Al", "Al", "Al", "Al", "Al", "Al", "Al", "Al", "Al", "Al", "Al", "Al", "Al", "Al", "Al", "Al", "Al", "Al", "Al", "Al", "Al", "Al", "Al", "Al", "Al", "Al", "Al", "Al", "Al", "Al", "Al", "Al", "Al", "Al", "Al", "Al", "Al", "Al", "Al", "Al", "Al", "Al", "Al", "Al", "Al", "Al", "Al", "Al", "Al", "Al", "Al", "Al", "Al", "Al", "Al", "Al", "Al", "Al", "Al", "Al"], "positions_angstrom": [[-0.987, 6.795, 5.5], [-8.694, 6.795, 5.5], [-4.202, 9.052, 5.818], [-11.909, 9.052, 5.818], [-0.97, 3.662, 6.091], [-6.226, 11.386, 6.091], [-3.184, 5.338, 6.112], [-8.44, 13.062, 6.112], [-2.946, 7.451, 6.529], [-10.653, 7.451, 6.529], [-5.092, 3.462, 6.693], [-10.348, 11.185, 6.693], [-1.115, 8.984, 6.56], [-8.822, 8.984, 6.56], [0.453, 7.324, 7.004], [-7.254, 7.324, 7.004], [-2.931, 3.373, 7.166], [-8.186, 11.096, 7.166], [-1.232, 1.601, 7.388], [-6.487, 9.324, 7.388], [-5.026, 6.955, 7.369], [-10.282, 14.678, 7.369], [0.62, 2.959, 7.475], [-4.636, 10.682, 7.475], [0.86, 5.274, 7.773], [-6.847, 5.274, 7.773], [-1.487, 6.739, 8.098], [-9.194, 6.739, 8.098], [-3.244, 8.944, 8.188], [-10.951, 8.944, 8.188], [-1.248, 3.982, 8.595], [-6.503, 11.705, 8.595], [-3.598, 4.926, 8.676], [-8.853, 12.649, 8.676], [0.817, 7.484, 9.17], [-6.89, 7.484, 9.17], [-3.288, 2.166, 9.217], [-8.543, 9.89, 9.217], [-5.745, 3.548, 9.325], [-11.0, 11.272, 9.325], [-5.464, 5.787, 9.659], [-10.72, 13.51, 9.659], [0.08, 1.859, 9.786], [-5.176, 9.582, 9.786], [-3.614, 7.111, 9.885], [-11.321, 7.111, 9.885], [-1.919, 5.578, 10.058], [-7.174, 13.301, 10.058], [-3.006, 9.303, 10.398], [-10.692, 9.29, 10.397], [-1.305, 7.76, 10.602], [-8.998, 7.766, 10.581], [0.29, 5.268, 10.675], [-7.424, 5.306, 10.665], [-1.892, 1.369, 10.816], [-7.131, 9.089, 10.832], [-1.595, 3.578, 11.115], [-6.847, 11.303, 11.102], [-3.991, 4.944, 11.228], [-9.322, 12.664, 11.254], [1.968, 7.346, 11.335], [-5.696, 7.378, 11.35], [-1.313, 9.94, 11.87], [-9.02, 9.972, 11.822], [-3.612, 10.967, 11.803], [-11.348, 10.896, 11.944], [-1.585, 5.893, 12.276], [-9.39, 5.894, 12.224], [-3.418, 8.293, 12.477], [-11.108, 8.191, 12.386], [-0.514, 1.873, 12.684], [-5.746, 9.606, 12.676], [-0.252, 4.138, 12.888], [-5.457, 11.889, 12.885], [0.094, 7.932, 12.978], [-7.606, 7.961, 12.966], [1.607, 5.466, 13.13], [-6.034, 5.543, 13.062], [-4.402, 3.911, 13.29], [-9.593, 11.609, 13.288], [2.274, 7.544, 13.538], [-5.426, 7.602, 13.617], [-3.711, 6.053, 13.757], [-9.0, 13.743, 13.827], [-2.244, 3.724, 13.693], [-7.489, 11.438, 13.662], [-1.88, 7.463, 13.875], [-9.556, 7.396, 13.899], [-1.651, 9.656, 14.577], [-9.363, 9.644, 14.465], [-3.904, 11.092, 14.274], [-11.722, 11.117, 14.52], [-0.583, 5.749, 14.596], [-8.24, 5.735, 14.391], [-3.764, 8.111, 15.144], [-11.547, 8.331, 14.847], [-7.822, 12.15, 16.892], [-6.798, 14.782, 17.039], [-9.283, 15.982, 16.731], [-12.013, 16.192, 16.697], [-14.291, 17.625, 16.48], [-18.176, 18.882, 16.941], [-6.758, 17.512, 16.507], [-9.223, 18.821, 16.454], [-11.889, 19.024, 16.961], [-14.45, 20.29, 16.923], [-17.063, 21.449, 16.882], [-10.664, 13.54, 16.888], [-13.55, 13.892, 16.549], [-13.559, 22.931, 16.86], [-17.152, 24.217, 16.638], [-6.936, 10.34, 18.925], [-6.029, 12.914, 18.922], [-8.759, 13.952, 18.848], [-11.531, 14.946, 19.023], [-14.171, 15.974, 18.767], [-17.054, 17.026, 18.735], [-5.083, 15.447, 18.988], [-7.831, 16.498, 18.953], [-10.575, 17.465, 18.786], [-13.503, 18.577, 19.026], [-16.241, 19.587, 18.886], [-7.233, 19.128, 18.814], [-9.903, 20.087, 18.854], [-12.58, 21.112, 18.851], [-15.334, 22.173, 18.875], [-7.785, 12.127, 20.958], [-6.967, 14.702, 20.958], [-9.723, 15.731, 20.958], [-12.479, 16.761, 20.958], [-15.235, 17.791, 20.958], [-17.991, 18.821, 20.958], [-6.15, 17.276, 20.958], [-8.906, 18.306, 20.958], [-11.662, 19.336, 20.958], [-14.418, 20.365, 20.958], [-17.174, 21.395, 20.958], [-10.541, 13.157, 20.958], [-13.297, 14.187, 20.958], [-13.601, 22.94, 20.958], [-16.357, 23.969, 20.958], [-6.815, 10.325, 22.953], [-5.998, 12.899, 22.953], [-8.754, 13.929, 22.953], [-11.51, 14.959, 22.953], [-14.266, 15.989, 22.953], [-17.022, 17.018, 22.953], [-5.181, 15.474, 22.953], [-7.937, 16.504, 22.953], [-10.693, 17.533, 22.953], [-13.449, 18.563, 22.953], [-16.205, 19.593, 22.953], [-7.12, 19.078, 22.953], [-9.876, 20.108, 22.953], [-12.632, 21.138, 22.953], [-15.388, 22.167, 22.953]]}, "run_times": ["search of a film's placings with PET-MAD (156 atoms): 231 s on 16 vCPUs (AMD EPYC).", "r²SCAN+rVV10 relaxation of a slab, 5 runs (60 to 156 atoms): 53 to 301 s each on 16 vCPUs (AMD EPYC, Intel Xeon).", "r²SCAN+rVV10 levels of a slab (156 atoms): 72 s on 16 vCPUs (AMD EPYC)."]}